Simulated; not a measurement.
{"formula": "MnB", "space_group": "Cmcm", "property": "magnetic moments under pressure", "method": {"name": "r²SCAN, from cells of slightly less and more volume with the shape and atoms relaxed, at 0 K", "program": "dft", "known_error": "In our tests of r²SCAN on three strongly magnetic metals, the net moment's fall with pressure was within 12% of the measured one in two of them, but three times too small in YFe₂, and in 29 crystals whose d ln m/d ln V was 1 or more, another meta-GGA found no magnetic order in half, and typically differed by a factor of two in the rest."}, "notes": ["r²SCAN can give V, Cr or Mn moments that are too large, or that the real metal lacks, and may then make it far too soft. In one test, on ten metals in which a third or more of the atoms were of those elements and had at least 1 μB, three bulk moduli were 24 to 43% below the measured ones, and the rest within 18%.", "The remaining notes are on the crystal's structure and ground state.", "r²SCAN can give a metal moments that are too large, or that the real one lacks, and can choose the wrong order."], "structure": {"cell": {"a": 2.972, "b": 7.625, "c": 2.945}, "sites": [["Mn", "4c", 0, 0.1441, 0.25], ["B", "4c", 0, 0.4316, 0.25]], "relaxed_in": "r²SCAN", "starting_structure": "a calculated one from the Materials Cloud three-dimensional crystals database, as copied in the data set Massive Atomic Diversity"}, "values": {"log_moment_slope_with_log_volume": 1.29, "hydrostatic_bulk_modulus_GPa": 249}, "ground_state": {"method": "r²SCAN", "program": "dft", "energy_above_hull_meV_per_atom": 11, "magnetic_order": "ferromagnetic"}, "notes_on_the_results": {"notes": ["With 2% less and more volume (steps of 0.02 in ln V), and the shape and atoms relaxed, in the same magnetic order, the pressure changes by +5.28 and −4.66 GPa, which is a bulk modulus of 249 GPa. Each 1% of volume changes a by 0.37%, b by 0.36% and c by 0.27%.", "The integral of the spin density's size, which is 1.24 μB per atom, changes by −2.43% when squeezed and by +2.74% when stretched, so d ln m/d ln V is 1.29. The net moment changes by −0.040 and +0.047 μB per formula unit.", "The remaining notes are on the crystal's structure and ground state.", "The crystal lies 11 meV per atom above another structure of this formula, a measured one (COD 4003013) in space group Pnma."]}, "run_times": {"this_property": ["r²SCAN relaxation in a fixed cell, 6 runs (4 atoms, 6,318 k-points, spin-polarised): from 21 s (2 steps) to 45 s (3 steps) on 16 vCPUs (AMD EPYC), summing to 3.1 min."]}}